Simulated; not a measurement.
{"formula": "IrGe4", "space_group": "P3_121", "property": "surface energy and work function", "of": {"face": "(0 0 0 1)", "terminations": ["2 Ge, with Ge at 0.91 Å beneath it as cut", "Ge, with Ir at 0.39 Å beneath it as cut"]}, "method": {"name": "r²SCAN on a slab", "program": "dft", "known_error": "In our r²SCAN tests, work functions were 0.2 eV too low on average and up to 0.7 (37 faces of 16 crystals), and five elements' mean surface energies within 21% of measurement; compounds' are untested."}, "notes": ["The surface stress is rough: in our test on one face of a metal, it went from 0.8 to 1.9 N/m with the mesh and the thickness.", "The slab's two sides differ, so its energy and stress are their means, and any pair of numbers is in the order of the terminations.", "The slab is bare and stoichiometric. A learned potential (PET-OMat) chose its cut and starting positions, from which r²SCAN relaxed it, with its middle held. A reconstruction may have been missed, and no other thickness was tried.", "The values leave out spin–orbit coupling."], "values": {"mean_surface_energy_J_per_m2": 1.34, "work_function_eV": [4.83, 4.63], "mean_tensile_surface_stress_averaged_over_directions_N_per_m": 0.5, "outer_atoms_move_out_from_slab_middle_A": [{"Ge": 0.13}, {"Ge": -0.05}]}, "structure": {"cell": {"a": 6.233, "c": 7.805}, "sites": [["Ir", "3a", 0.3172, 0, "1/3"], ["Ge", "3b", 0.0742, 0, "5/6"], ["Ge", "3b", 0.6156, 0, "5/6"], ["Ge", "6c", 0.2194, 0.4811, 0.9501]], "relaxed_in": "r²SCAN", "starting_structure": "a calculated one from the Materials Project", "slab": {"atoms": 30, "thickness_A": 15.6, "surface_cell": {"a": 6.23, "b": 6.23, "gamma": 120.0}}}, "ground_state": {"method": "r²SCAN", "program": "dft", "energy_above_hull_meV_per_atom": 38, "magnetic_order": "none"}, "notes_on_the_results": {"notes": ["The cut breaks 11.9 Ge–Ge (2.56 to 2.82 Å) and 11.9 Ir–Ge (2.53 to 2.59 Å) bonds per nm², besides 3.0 Ge–Ge (3.07 Å) contacts, for the two new faces together.", "Another cut of this face gives 1.26 J/m²."]}, "run_times": {"this_property": ["The learned potential PET-OMat, first guess at the structure, which DFT may not use (15 atoms): 12 s on 4 vCPUs (AMD EPYC).", "The learned potential PET-OMat, screening and relaxations of candidate slabs, 3 runs (at most 112 atoms): from 79 s (1 face) to 5.6 min (12 faces) on 16 vCPUs (AMD EPYC), summing to 8.6 min.", "r²SCAN relaxation in a fixed cell, 6 runs (cell with vacuum): from 69 s (30 atoms, 36 k-points, 7 steps) to 3.5 min (60 atoms, 24 k-points, 6 steps) on 16 vCPUs, summing to 13 min.", "r²SCAN single point, 2 runs (45 atoms, 54 k-points, cell with vacuum): 7 s each on one H100 GPU.", "r²SCAN single point, 2 runs (15 atoms): 4.8 min (819 k-points) and 5.6 min (810 k-points) on 4 vCPUs (Intel Xeon 6975P-C).", "r²SCAN single point, 6 runs: from 29 s (15 atoms, 9×9×9 k-mesh) to 3.4 min (60 atoms, 54 k-points, cell with vacuum) on 16 vCPUs (AMD EPYC), summing to 8.8 min.", "Together these used 8.9 vCPU-hours and 13 s of an H100.", "These runs were for 6 cuts of its faces together."]}}